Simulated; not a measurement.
{"formula": "Sr5Sn2As6", "space_group": "Pbam", "property": "barrier to an ion's migration", "of": {"ion": "Sr", "charge": 2, "mechanism": "vacancy", "path": "the easiest"}, "method": {"name": "HSE06 in a supercell, on paths from nudged elastic bands in the learned potential PET-MAD", "program": "The DFT code, with UPET 0.3.1 and ASE 3.30 for the paths", "known_error": "In our tests on 21 barriers of charged defects in insulators, nearly all of them vacancies, HSE06 missed the measured one by 0.16 eV on average and was too low in 17, where r²SCAN missed by 0.13 eV."}, "notes": ["The barrier is the least energy, above the lowest form of one isolated vacancy, at which the hops that were found join into an endless path. The energy to make the vacancy, its binding to other defects, and zero-point motion are left out.", "The potential's own figures and the size corrections come from structures that the learned potential PET-MAD relaxed and DFT didn't. The potential was trained on r²SCAN, and has no notion of charge.", "Each energy has its own size correction, for the strain between the defect and its periodic copies, which the potential finds in a cell of 312 atoms. By a sum over point charges, the charge's interaction with its copies makes the barrier too high by about 0.7 eV divided by the static permittivity, which wasn't calculated.", "HSE06 samples the supercell's whole zone with a mesh of 2 k-points.", "An element's sites are numbered in the order in which the structure lists them.", "The search follows a limited number of forms and hops, and can miss a lower path.", "Fixed settings of the search for hops, unless a run says otherwise: BFGS relaxes the defect's forms to 0.015 eV/Å or for 150 steps, whichever comes first. Each hop is first relaxed halfway along, in up to 5 of the roomiest ways past the atoms in between. Only hops that may bear on a barrier, and a few more, get a band, by one of those ways. Another way gets one only if its middle lies below that band's top, so a lower way can be missed. A band starts with 5 to 9 images between its ends, and has springs of 1 eV/Å² and the improved tangent. FIRE moves it to 0.3 eV/Å or for 25 steps, and then, with its top image climbing and looser limits for the others, to 0.04 eV/Å or for 80 steps. A band that passes a resting place is split there. A top image that hasn't settled is then moved on its own, by BFGS. A hop is given up if its ends relax to other places, if over 0.12 eV/Å is left on its top image, or if an atom jumps over 2.2 Å between images. In a larger cell BFGS relaxes each form and saddle to 0.01 eV/Å or for 110 steps, with a saddle kept from moving along its unstable mode, or along its band if none is found. It counts as lost there if its fastest atom's distance to one of its 4 nearest neighbours changes by over 0.3 Å. Any band still running 120 minutes into the search is stopped, and so is any relaxation at 180 minutes.", "Fixed settings of the denser bands in PET-MAD: up to 12 hops that still have no saddle, and may decide the easiest path or the barrier that was asked for, get such bands from two starts, and keep the lower. Those have 7 to 35 images between their ends, whatever number the run has set, and springs of 5 eV/Å². FIRE moves them whole for up to 250 steps, and only then do their top images climb, by BFGS. They are given up 220 minutes into the search, and in this potential the search's other two limits on time are 180 minutes longer than usual.", "Fixed settings of DFT's correction of a hop: it takes up to 10 quasi-Newton steps, which start from the potential's force constants and move no atom over 0.2 Å. They end once the next is predicted to change the energy by under 0.02 eV, or 0.06 after the last that is allowed, and that change is added. A saddle whose first forces reach 0.15 eV/Å (rms) is also tested by a step off it, if any step is left. HSE06 takes its own such steps after the semilocal functional's, from that one's geometry and force constants wherever it has settled the cell.", "The values leave out spin–orbit coupling."], "caution": "The crystal's structure or ground state is in some doubt; see the notes after the results.", "values": {"barrier_eV": 0.58, "path_crosses_the_crystal": "along c", "hops_calculated_in_DFT": [{"between": "Sr3 and Sr3", "length_Å": 4.25, "direction": "along c", "saddle_above_the_lowest_form_eV": 0.58}], "energy_above_the_lowest_form_eV": {"Sr1": 0.0, "Sr2": 0.03, "Sr3": 0.04}, "neighbours_of_the_moving_ion": {"at_the_limiting_saddle": "3 As at 2.86 to 3.12 Å, 2 more As at 3.39 Å and 2 Sn at 3.61 to 4.17 Å", "nearest_other_atom_there": "Sr at 4.13 Å", "nearest_As_there_had_they_not_moved": "2.56 to 3.11 Å", "nearest_As_when_it_is_on_its_lattice_site": "7 at 3.28 to 3.37 Å"}, "size_correction_in_the_barrier_eV": -0.11, "by_the_learned_potential_alone": {"barrier_eV": 0.65, "energies_along_the_limiting_hop_without_size_correction_eV": [0.17, 0.36, 0.63, 0.76, 0.76, 0.74, 0.6, 0.34, 0.17], "limiting_hop_bows_by_Å": 0.6}}, "structure": {"cell": {"a": 12.466, "b": 14.123, "c": 4.248}, "sites": [["Sr", "2a", 0, 0, 0], ["Sr", "4g", 0.1213, 0.2417, 0], ["Sr", "4g", 0.1293, 0.5681, 0], ["Sn", "4h", 0.2143, 0.8955, 0.5], ["As", "4g", 0.1315, 0.8039, 0], ["As", "4h", 0.0768, 0.397, 0.5], ["As", "4h", 0.1702, 0.0774, 0.5]], "relaxed_in": "r²SCAN+rVV10", "starting_structure": "a measured one from the Crystallography Open Database"}, "ground_state": {"method": "r²SCAN+rVV10", "program": "dft", "energy_above_hull_meV_per_atom": 0, "magnetic_order": "none"}, "notes_on_the_results": {"notes": ["The supercell has 78 atoms and repeats every 12.5 Å, with the crystal's lattice held. The vacancy is made by removing Sr²⁺, against a uniform background charge, so no polaron goes with it. The lattice is r²SCAN+rVV10's, and HSE06's own could give another barrier. Nothing is added to HSE06 for the dispersion forces that the ground state's method has. The potential has no notion of charge, so its own energies may be those of another charge.", "As the potential relaxes it, without DFT, the vacancy is lowest at Sr1. It is 0.06 eV higher at Sr2 and 0.13 eV higher at Sr3.", "For comparison, r²SCAN+rVV10 by the DFT code puts the limiting saddle 0.60 eV above the same form of the vacancy, with the same correction for the cell's size, where HSE06 has 0.58.", "On the vacancy and the saddle as r²SCAN+rVV10 had relaxed them, HSE06 found forces of 0.05 and 0.05 eV/Å (rms), for which the change from relaxing, under 0.02 eV, was only estimated.", "Of 14 candidate hops, the potential has a finished band for 8. The search dropped 1 of the 14 beforehand, for lying over about 5 eV halfway or for sliding to another resting place. With no correction for the cell's size, it has the limiting hop's top at 0.76 eV. The lowest hops that this calculation left to the potential are one from Sr3 to Sr3, of 3.75 Å along ⟨210⟩, with its top at 0.81 eV; one from Sr1 to Sr2, of 3.73 Å along ⟨120⟩, at 0.97 eV; one from Sr2 to Sr2, of 4.25 Å along c, at 0.97 eV. Those with no finished band include one from Sr2 to Sr3, of 5.92 Å, whose roughly relaxed middle lies at 3.11 eV.", "HSE06's barrier was sought only for the easiest path. In the semilocal functional, the easiest path takes 0.60 eV, and joining hops into one network in all three directions takes 1.45 eV, by a calculation that rests partly on structures which only the potential relaxed.", "In the supercell the potential has 0.76 eV for the saddle that limits its own easiest path, and on the same structures, with no atom moved, a second potential, PET-OMat, has 0.73 eV.", "The remaining notes are on the crystal's structure and ground state.", "In r²SCAN+rVV10, a gap as narrow as this crystal's is often half the real one, or less."]}, "run_times": {"this_property": ["HSE06 single point (26 atoms, 4 k-points): 19 s on 16 vCPUs (AMD EPYC).", "HSE06 single point, 6 runs (77 atoms, 2 k-points, charged cell): 52 to 92 s each on 32 vCPUs (AMD EPYC), summing to 6.7 min.", "r²SCAN+rVV10 single point (26 atoms, 4 k-points): 14 s on 4 vCPUs (Intel Xeon).", "r²SCAN+rVV10 single point, 7 runs (77 atoms, 2 k-points, charged cell): 16 to 23 s each on 16 vCPUs (AMD EPYC), summing to 2.2 min.", "The learned potential PET-MAD, relaxations and nudged elastic bands for a vacancy's hops, then single points of the smaller cell in PET-OMat (77 atoms, at least 8 paths, minima and saddles relaxed again with 311 atoms): 16 min on 16 vCPUs (AMD EPYC).", "The learned potential PET-MAD, finite-difference Hessian to precondition DFT's steps, 4 runs (77 atoms): 72 to 76 s each on 4 vCPUs (AMD EPYC), summing to 4.9 min.", "Together these used 8.9 vCPU-hours."]}}